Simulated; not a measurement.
{"material": "amorphous Ge₆₁Ti₃₉ oxide", "nominal_atomic_percent": {"Ge": 20.33, "O": 66.67, "Ti": 13.0}, "how_its_cells_were_made": "The learned potential PET-MAD-S 1.6 cooled 6 melts of about 100 atoms (starting temperature 3200 to 3700 K) at 69 to 82 K/ps, with its pressure corrected to DFT's, to 45% of their starting temperature, and then to 300 K in a few ps. VASP, in r²SCAN+rVV10 without spin, then relaxed each glass's atoms and volume at 0 K. Springs kept the hot anions from pairing. So fast a quench leaves more disorder than a real glass has, and the composition may really crystallise or unmix.", "cell": "Number 2 of 6. One cell's values scatter about the glass's.", "atoms_in_the_cell": {"Ge": 20, "O": 66, "Ti": 13}, "structure": {"method": "A learned potential's quench, last relaxed in r²SCAN+rVV10 by our DFT code.", "cubic_cell_side_angstrom": 11.116, "positions_angstrom": {"Ge": [[3.06, 3.32, 10.83], [3.68, 7.78, 1.21], [10.75, 7.1, 2.94], [11.0, 1.91, 0.48], [9.2, 5.31, 4.7], [8.38, 0.87, 10.21], [2.61, 6.89, 3.98], [8.95, 1.88, 6.09], [2.97, 1.96, 8.24], [7.95, 10.2, 7.37], [3.23, 6.55, 9.61], [7.69, 5.63, 0.08], [3.26, 7.97, 6.77], [11.09, 4.19, 7.2], [6.27, 3.1, 10.92], [6.12, 8.87, 5.43], [10.26, 4.66, 10.32], [10.23, 2.58, 3.36], [5.7, 2.2, 2.76], [6.61, 3.76, 5.48]], "O": [[6.32, 10.85, 7.56], [3.95, 3.35, 7.9], [4.08, 2.69, 3.15], [9.89, 1.86, 1.81], [1.29, 9.56, 11.08], [9.38, 6.9, 3.98], [10.56, 8.44, 9.6], [7.64, 6.36, 1.65], [6.6, 2.52, 4.22], [0.5, 10.53, 8.13], [2.11, 2.36, 9.73], [6.25, 4.83, 10.58], [2.67, 3.84, 5.25], [1.7, 7.39, 9.64], [10.45, 7.98, 1.48], [5.08, 8.54, 6.85], [0.97, 7.66, 4.01], [4.88, 6.58, 1.83], [2.58, 5.39, 3.06], [3.66, 9.61, 1.16], [1.35, 1.08, 0.88], [1.32, 7.85, 7.06], [8.5, 6.55, 9.94], [3.41, 8.18, 3.08], [5.47, 0.54, 2.21], [9.31, 4.04, 3.52], [10.06, 1.41, 10.22], [7.28, 2.2, 9.8], [0.13, 5.48, 2.41], [9.42, 1.49, 4.47], [0.72, 9.87, 2.59], [2.79, 9.12, 5.45], [3.94, 0.57, 8.52], [10.09, 4.43, 8.62], [10.47, 5.18, 5.9], [5.53, 10.05, 10.09], [2.01, 7.07, 1.1], [4.26, 7.5, 10.62], [7.62, 2.82, 6.63], [7.69, 0.29, 0.59], [7.56, 5.22, 5.23], [5.15, 4.48, 5.96], [6.23, 7.49, 4.37], [8.44, 10.57, 9.18], [3.14, 9.12, 8.24], [1.61, 4.53, 7.52], [2.44, 3.64, 1.34], [0.57, 10.84, 5.28], [6.04, 9.05, 2.07], [8.16, 8.5, 7.92], [5.23, 10.09, 4.53], [0.3, 3.6, 0.1], [10.53, 2.5, 6.76], [7.73, 8.76, 11.11], [9.22, 0.34, 6.9], [6.61, 3.03, 1.53], [2.85, 10.94, 3.25], [4.61, 2.55, 10.79], [2.84, 5.05, 10.47], [0.12, 5.97, 10.93], [3.24, 6.53, 5.57], [8.85, 4.29, 0.14], [0.84, 2.73, 3.52], [1.85, 1.54, 7.0], [7.68, 9.6, 5.67], [3.68, 6.39, 7.92]], "Ti": [[0.33, 0.58, 6.84], [4.55, 10.23, 2.92], [4.85, 10.17, 8.41], [1.39, 5.24, 1.15], [2.52, 3.51, 3.52], [6.56, 9.99, 0.46], [0.46, 7.96, 0.01], [8.71, 8.36, 9.6], [1.21, 8.83, 8.47], [1.86, 10.53, 1.43], [6.34, 7.29, 2.56], [1.65, 9.83, 4.26], [3.43, 4.65, 6.7]]}}, "density": {"method": "The volume that VASP's r²SCAN+rVV10 gave after the learned potential's quench.", "known_error": "It was 4% from the measured density (root mean square) in 45 oxide glasses and dense films.", "g_per_cm3": 3.78}, "thermal_conductivity": {"method": "Calculated by the harmonic theory of Allen and Feldman, in r²SCAN+rVV10 without spin, by our plane-wave PAW DFT code. That relaxed the cell's atoms again at its volume, to 0.003 eV/Å, and found its force constants by perturbation theory, at 500 eV and Γ. They were interpolated to 4×4×4 wavevectors, with the long-ranged forces of the Born charges. A mode's diffusivity sums its couplings to the others by the heat flux, and we gave that sum's delta function a Gaussian's standard deviation of 1.2 meV, which is four spacings of the lower half of the modes. The modes have Bose–Einstein statistics, and the structure is frozen at every temperature. Anharmonicity, the long free paths of sound waves, any electrons' heat and a film's interfaces are left out.", "known_error": "It usually reads low, and it failed its check on films. For about 55 bulk oxide glasses at room temperature, it gave a median 0.8 of the measured value, and 0.65 to 1.1 for eight in ten. About a quarter of those were measured as diffusivities, which we multiplied by our own heat capacities. For 19 oxide and nitride films the median was 0.8 too, but that range was 0.5 to 1.6, and it predicted the changes between one laboratory's films no better than assuming none. In–Zn and In–Ga–Zn oxides read 0.45 to 0.75, and no oxide of Hf or Zr could be checked. Other temperatures are nearly unchecked, and the cold values can be much lower still, as Si₃N₄'s was at 100 K.", "at_300_k_w_per_m_k": 0.697, "along_x_y_and_z_at_300_k_w_per_m_k": [0.671, 0.651, 0.768], "by_temperature_w_per_m_k": {"100 K": 0.379, "150 K": 0.505, "200 K": 0.589, "250 K": 0.651, "300 K": 0.697, "400 K": 0.759, "500 K": 0.796, "600 K": 0.819}}, "dielectric_response": {"method": "Perturbation theory in r²SCAN+rVV10 by our DFT code, on a shifted 2×2×2 mesh, with the ions' part from the harmonic modes at Γ. One soft mode can dominate that part in a cell.", "known_error": "These weren't themselves checked against measurements. In 356 oxide cells both constants were a median 2% above those of a method in VASP, whose static constant erred by about 25% against measured oxides. That one was 1.6 to 1.8 times too high for five of nine films with much La or Zr, and only 0.4 to 0.6 of the four highest measured constants, those of Nb₂O₅, SrTa₂O₆, LaLuO₃ and a bismuth borate.", "electronic_dielectric_constant": 3.45, "static_dielectric_constant": 10.1, "mean_born_charges_e": {"Ge": 3.64, "O": -1.98, "Ti": 4.45}}, "run_times": ["r²SCAN+rVV10 relaxation, perturbation theory with a field and Allen–Feldman sums in our DFT code (99 atoms): 771 s on 16 vCPUs (AMD EPYC)."]}